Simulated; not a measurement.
{"fragment": "SiH3", "formula": "SiH3", "covered_by": "Me-amd*, 4 in the cell, or 2.5 a nm²", "abbreviations": {"Me-amd": "N,N'-dimethylacetamidinate, C4H9N2"}, "face": "Ir(111)", "about": "Part of a network of reactions for the thermal atomic layer deposition of Ir on itself. The slab was cut from the crystal at rev-vdW-DF2's lattice (a = 3.859 Å), and is 11.1 Å thick, with its lowest 67% of atoms held. In rev-vdW-DF2's tests of this slab with Cl, CO and an adatom, a finer k-mesh than the energies' moved an energy of adsorption by up to 0.02 eV (1.0%), a wider cell (where the site was the same) by 0.05 eV (2.3%), and more held layers by 0.06 eV (2.9%), where the percentages are of those energies' mean size.", "method": "Plane-wave PAW DFT in our DFT code. rev-vdW-DF2 made the structures and vibrations, from starts that learned potentials proposed, and r²SCAN+rVV10, optB88-vdW and RPBE are single points on those structures. optB88-vdW is close kin to rev-vdW-DF2, so their agreement shows little. RPBE has no dispersion, so it binds large fragments too weakly, to the slab and to each other. A star marks what is adsorbed. Energies are electronic, with no zero-point energy unless they say so. PET-MAD ran with D3 dispersion. The slab is Ir150, with its lowest 100 atoms held, in a cell of 1.61 nm² by 30 Å, with a dipole correction. Its k-mesh is 2×2 shifted for structures and 3×3 shifted for energies, which are extrapolated from a Gaussian smearing of 0.2 eV. Each energy had a search for lower electronic states. rev-vdW-DF2's also tested for a magnet, and the other methods have spin only where it found one. In a bond or a structure the slab's atoms are marked (s) and the layer's (l), and z is from the slab's highest atom under the layer alone. Atoms count as bonded within 1.22 times the sum of their covalent radii plus 0.1 Å, and hollows of different stacking aren't told apart. Wavenumbers are with the slab held still, so by the reduced mass the stretch of a bond to one of its atoms is too low, by up to about half where that atom is much the lighter. The layer is held still too, so the stretch of a heavy atom's bond to one of its light atoms can be several times too low. The layer's copies are spectators, and whatever the equation names is added to them. Every structure has that same count, which stay whole on the slab but are arranged anew, and its energy is taken against the layer alone, as its own search arranged it, which needn't be the lowest way. What is added can squeeze the spectators into the rest of a small cell, which can cost more than on a wide face at this coverage. Only a metal atom that is added, bare or in a complex, may bond to spectators, and not if one of its ligands is their like. Any other bond to one counts as another species, and so as another step. Whether such a layer would form, or last at a process's temperature, isn't tested here.", "the_layer_alone_in_rev-vdW-DF2": {"copies_by_their_bonds": {"N to 1 Ir (×2)": 4}}, "known_errors": ["Against 9 binding energies of H, O and small molecules on Ru, Rh and Ir, derived from measurements, the mean absolute error was 0.33 eV (29% of the mean size) in rev-vdW-DF2, 0.49 (43%) in r²SCAN+rVV10, 0.33 (29%) in optB88-vdW and 0.29 (25%) in RPBE. In rev-vdW-DF2, all of them were too strong. RPBE's error is mostly that of NH₃ and two alkanes, which it binds too weakly or not at all. In rev-vdW-DF2, 7 differences between them of over 0.2 eV (0.61 on average) were 25% off, and 100% had the right sign. So rev-vdW-DF2 missed our pass mark (0.2 eV and 25%, with differences under 50% off and 85% right in sign). Trends between faces are barely tested. No measured case had a halogen, a precursor or a large ligand, or was on Mo or a compound.", "That check is of clean faces. Among spectators only two values were checked, water's binding among O on Ru and CO's barrier to burning among O on Rh (with 0.44 of a layer, against the measured 0.5), and the mean absolute error was 0.18 eV (20% of the mean size) in rev-vdW-DF2, 0.33 (37%) in r²SCAN+rVV10, 0.18 (21%) in optB88-vdW and 0.27 (30%) in RPBE. These are too few for a pass.", "A lower arrangement may exist. A fragment that is no step's reactant has seldom had such a start.", "Of 161 random states and tops on covered faces, a search twice as long from another seed found one lower by over 0.1 eV for 29 (18%), by 1.12 eV at most, and only a higher one for 25. It found one for 1 of the 2 that had none.", "In 14 random cases with no spin in the narrower cells, VASP's r²SCAN+rVV10 gave the saddles' heights over their two ends within 0.008 eV of this program's on average (1.0% of their mean size), and 0.04 eV at worst."], "search": "The learned potential PET-MAD relaxed 69 starts, and then 32 changes to the lowest. Some were set aside, as it broke up (26 starts). Another learned potential relaxed the lowest again. DFT relaxed 4 of the proposed structures.", "reaction": "SiH4(g) → SiH3* + 0.5 H2(g)", "its_energy_eV": {"covered": {"rev-vdW-DF2": -1.99, "r²SCAN+rVV10": -2.29, "optB88-vdW": -1.88, "RPBE": -1.28, "range": "1.01 eV, 54% of their mean size (0.41 eV without RPBE)", "signs": "agree"}}, "in_rev-vdW-DF2": {"bonded": "Si to 2 Ir; H to 1 Ir", "bonds_to_the_slab_Å": {"Si1–Ir(s)": [2.33, 2.4], "H4–Ir(s)": [1.62]}, "own_bonds_Å": {"Si1–H2": 1.51, "Si1–H3": 1.51}, "bader_charge_e": 0.63, "bader_charges_e": {"Si1": 2.09, "H2": -0.66, "H3": -0.66, "H4": -0.14}, "work_function_eV": {"the_layer_alone": 3.1, "with_it": 3.12}, "wavenumbers_cm-1": "94 228 356 396 468 500 601 681 937 2002 2014 2036", "to_the_nearest_spectators_Å": ["H4–N(l) 2.45", "H2–H(l) 2.48", "Si1–H(l) 3.52"], "structure_Å": "Si1 0.00 0.00 1.89; H2 0.03 1.16 2.86; H3 -0.08 -1.19 2.83; H4 -1.92 0.32 1.62; Ir(s) -1.54 0.09 0.05; Ir(s) 1.22 0.04 -0.09; N(l) -4.28 -0.19 2.05; H(l) -1.44 3.14 3.17; H(l) 1.92 -2.93 2.25"}, "notes": ["So that value says nothing of the layer's effect, and isn't given."], "doubts": ["Some of these results are doubtful; see the notes after them."], "notes_on_the_results": {"doubts": ["SiH3* is 0.22 eV higher in rev-vdW-DF2 in the lowest pose found with no bond past the usual limit."]}, "run_times": ["a search for a fragment's layers with the learned potential PET-MAD (270 atoms): 10,262 s on 16 vCPUs (AMD EPYC).", "anneals by molecular dynamics, and relaxations with a learned potential, and not DFT (210 atoms): 48 s on one shared H100.", "relaxations with a learned potential, and not DFT, 2 runs (210 to 214 atoms): 1 s each on one shared H100.", "rev-vdW-DF2 relaxation of a slab in our DFT code, 8 runs (210 to 214 atoms): 364 to 1,646 s each on 16 vCPUs (AMD EPYC, Intel Xeon).", "rev-vdW-DF2 single point on a slab in our DFT code, with a search for lower electronic states, 2 runs (210 to 214 atoms): 948 to 1,086 s each on 32 vCPUs (AMD EPYC, Intel Xeon).", "a search for a fragment's poses with the learned potential PET-MAD (154 atoms): 442 s on 16 vCPUs (Intel Xeon).", "a search for a fragment's poses among spectators with the learned potential PET-MAD (214 atoms): 969 s on 16 vCPUs (AMD EPYC).", "r²SCAN+rVV10 single point on a slab in our DFT code, with a search for lower electronic states, 2 runs (210 to 214 atoms): 612 to 627 s each on 32 vCPUs (Intel Xeon).", "optB88-vdW single point on a slab in our DFT code, with a search for lower electronic states, 2 runs (210 to 214 atoms): 194 to 200 s each on 32 vCPUs (Intel Xeon).", "RPBE single point on a slab in our DFT code, with a search for lower electronic states, 2 runs (210 to 214 atoms): 122 to 217 s each on 32 vCPUs (AMD EPYC, Intel Xeon).", "rev-vdW-DF2 single point on a slab in our DFT code, with a search for lower electronic states (210 atoms): 254 s on 16 vCPUs (Intel Xeon).", "rev-vdW-DF2 force constants of an adsorbate by finite differences in our DFT code (214 atoms): 1,890 s on 16 vCPUs (Intel Xeon)."]}